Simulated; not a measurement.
{"series": "Capture at the levels of F_O in Hf₀.₅Zr₀.₅O₂ in hafnia's polar orthorhombic form, with Hf and Zr in alternate (001) planes", "what_changes": "the charge", "about": "These values are gathered from the members' own records, and the series may have further members that aren't given here. A pair of members is compared in the methods that have both. The methods disagree on it if two put it in opposite orders, each by more than any stated margin, and it's otherwise too close to tell if one is within that margin. Signs are counted likewise. A percentage is null where the mean size is within the margin. Agreement between methods doesn't show that they're right.", "quantities": [{"quantity": "the level above the valence band, in eV", "methods_and_checks": ["DFT, in supercells of 120 to 224 sites, with the screened hybrid HSE06, r²SCAN with 1/ε∞ of exact exchange (DD-r²SCAN), the middle-range hybrid HISS and plain r²SCAN. Each has its own band edges and its own curves, along the line between the two charges' minima. A small v is a vacancy. HSE06's levels passed their lab check, missing 55 measured ones, mostly in Si, Ge and GaN, by 0.13 eV on average (10% of the gap), while HISS's and r²SCAN's failed it. HSE06's differences within a host missed by 0.14 eV, nearly their own mean size, its only three in oxides were about 0.4 eV too shallow, and no gate oxide or silicon nitride was checked."], "members": [{"member": "(+1/0)", "note": "It lies on site 1 of O's 4 kinds (1 Hf and 2 Zr at a mean 2.11 Å in the crystal). Its own record has further notes.", "HSE06": 5.25, "DD-r²SCAN": 5.64, "HISS": 5.91, "r²SCAN": 4.41}, {"member": "(0/-1)", "note": "It lies on site 1 of O's 4 kinds (1 Hf and 2 Zr at a mean 2.11 Å in the crystal). Its own record has further notes. It's outside the gap in r²SCAN.", "HSE06": 5.33, "DD-r²SCAN": 5.81, "HISS": 6.2, "r²SCAN": 4.52}], "agreement": {"margin": 0.03, "all methods": {"on_each_member's_sign": {"agree": 2, "disagree": 0}, "on_each_pair's_order": {"disagree": 0}}, "DD-r²SCAN against HSE06": {"on_each_member's_sign": {"agree": 2, "disagree": 0}, "on_each_pair's_order": {"disagree": 0}, "mean_difference": 0.435, "mean_absolute_difference_as_percent_of_the_mean_size": 8.2, "mean_absolute_difference_in_changes_between_members_as_percent_of_their_mean_size": 112.5}, "HISS against HSE06": {"on_each_member's_sign": {"agree": 2, "disagree": 0}, "on_each_pair's_order": {"disagree": 0}, "mean_difference": 0.765, "mean_absolute_difference_as_percent_of_the_mean_size": 14.5, "mean_absolute_difference_in_changes_between_members_as_percent_of_their_mean_size": 262.5}, "r²SCAN against HSE06": {"on_each_member's_sign": {"agree": 2, "disagree": 0}, "on_each_pair's_order": {"disagree": 0}, "mean_difference": -0.825, "mean_absolute_difference_as_percent_of_the_mean_size": 15.6, "mean_absolute_difference_in_changes_between_members_as_percent_of_their_mean_size": 37.5}}}, {"quantity": "the mean of the two charges' relaxation energies, in eV", "methods_and_checks": ["DFT, in supercells of 120 to 224 sites, with the screened hybrid HSE06, r²SCAN with 1/ε∞ of exact exchange (DD-r²SCAN), the middle-range hybrid HISS and plain r²SCAN. Each has its own band edges and its own curves, along the line between the two charges' minima. A small v is a vacancy. These missed their lab check: 20 in HSE06, mostly in GaN, were too large by 0.17 eV on average (53% of their mean), as an offset and not a factor, though changes within a host were good to 28%."], "members": [{"member": "(+1/0)", "note": "It lies on site 1 of O's 4 kinds (1 Hf and 2 Zr at a mean 2.11 Å in the crystal). Its own record has further notes. HSE06's, DD-r²SCAN's, HISS's and r²SCAN's rest on an extended curve.", "HSE06": 0.91, "DD-r²SCAN": 0.96, "HISS": 0.97}, {"member": "(0/-1)", "note": "It lies on site 1 of O's 4 kinds (1 Hf and 2 Zr at a mean 2.11 Å in the crystal). Its own record has further notes. HISS's and r²SCAN's rest on an extended curve.", "HSE06": 1.02, "HISS": 1.28}]}, {"quantity": "the classical barrier to capturing an electron, in eV, where the level is in the gap and the curves give one under 2.5", "methods_and_checks": ["DFT, in supercells of 120 to 224 sites, with the screened hybrid HSE06, r²SCAN with 1/ε∞ of exact exchange (DD-r²SCAN), the middle-range hybrid HISS and plain r²SCAN. Each has its own band edges and its own curves, along the line between the two charges' minima. A small v is a vacancy. These missed their lab check: half of 16 in HSE06 were 0.12 to 2.3 eV where the measured activation energy is under 0.09, so a high one doesn't show that the real capture is slow."], "members": [{"member": "(+1/0)", "note": "It lies on site 1 of O's 4 kinds (1 Hf and 2 Zr at a mean 2.11 Å in the crystal). Its own record has further notes. HSE06's, DD-r²SCAN's, HISS's and r²SCAN's rest on an extended curve.", "HSE06": 0.06, "DD-r²SCAN": 0.01, "HISS": 0.03}, {"member": "(0/-1)", "note": "It lies on site 1 of O's 4 kinds (1 Hf and 2 Zr at a mean 2.11 Å in the crystal). Its own record has further notes.", "DD-r²SCAN": 0.09}]}]}